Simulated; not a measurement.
{"formula": "Ba4GeP", "space_group": "P4/mmm", "property": "phonon spectrum", "method": {"name": "harmonic phonons by finite displacements in r²SCAN", "program": "The DFT code for the forces and phonopy 4.13 for the interpolation, with our own scripts for the force constants and sums", "known_error": "In our tests on crystals that r²SCAN makes magnetic metals, the highest optical frequency at Γ, without any longitudinal shift, was typically 4% from the measured one and at worst 19% (12 crystals), but it gave a stable ferromagnet (hcp Co) a large imaginary mode in two programs."}, "notes": ["The force constants are from frozen waves at 6 distinct wavevectors, on a superlattice that is at least 11 Å across.", "The electrons are smeared by 0.15 eV, which weakens any anomaly that comes from the Fermi surface.", "The sums over the modes are given whether or not the crystal survives to each temperature, and leave out anharmonicity, thermal expansion, the electrons' part and the spins' part.", "The k-points can move a metal's low modes far: in our tests a denser mesh raised one by half in one metal, and made a large imaginary one real in another.", "The spectrum is that of this magnetic state, and weak moments that the real metal lacks could hide an instability.", "An instability that the Fermi surface causes between the calculated wavevectors could be missed, as could a weak one to a uniform strain.", "The Debye temperature is that of a Debye spectrum with the same mean frequency, and can lie far from the usual one, which rests on the sound waves.", "The dispersion's lines are in the reciprocal axes of the conventional cell, and run from Γ up to the wave that doubles the primitive cell. A point with * is interpolated, which is least sure for the lowest branches, and can make a real mode imaginary."], "caution": "The crystal's structure or ground state is in some doubt; see the notes after the results.", "values": {"has_imaginary_modes": false, "highest_frequency_cm-1": 183, "optical_frequencies_at_gamma_cm-1": [30, 47, 47, 72, 72, 78, 78, 81, 90, 112, 112, 123, 164, 164, 183], "frequencies_at_zone_boundary_cm-1": {"Z": [26, 26, 29, 29, 60, 60, 66, 69, 76, 76, 83, 83, 111, 111, 121, 165, 165, 180], "M": [30, 31, 44, 48, 48, 51, 67, 74, 74, 78, 86, 87, 108, 116, 116, 152, 179, 179], "A": [34, 39, 41, 45, 52, 62, 65, 65, 72, 72, 93, 97, 111, 119, 119, 153, 178, 178], "X": [36, 42, 55, 59, 61, 63, 63, 64, 67, 73, 76, 84, 113, 113, 115, 165, 168, 181], "R": [48, 50, 51, 53, 56, 61, 70, 73, 73, 75, 79, 80, 109, 110, 113, 163, 164, 177]}, "dispersion_cm-1": {"(ζ, 0, 0)": {"ζ = 0": [0, 0, 0, 30, 47, 47, 72, 72, 78, 78, 81, 90, 112, 112, 123, 164, 164, 183], "ζ = 1/8*": [13, 17, 23, 32, 48, 49, 71, 71, 77, 77, 81, 90, 112, 112, 121, 164, 167, 181], "ζ = 1/4*": [24, 33, 36, 44, 52, 53, 68, 69, 74, 75, 80, 90, 113, 114, 118, 165, 173, 176], "ζ = 3/8*": [33, 40, 46, 56, 59, 61, 64, 67, 68, 71, 80, 86, 113, 115, 115, 165, 171, 179], "ζ = 1/2": [36, 42, 55, 59, 61, 63, 63, 64, 67, 73, 76, 84, 113, 113, 115, 165, 168, 181]}, "(ζ, ζ, 0)": {"ζ = 0": [0, 0, 0, 30, 47, 47, 72, 72, 78, 78, 81, 90, 112, 112, 123, 164, 164, 183], "ζ = 1/8*": [18, 19, 33, 35, 45, 54, 70, 71, 73, 79, 80, 91, 113, 113, 120, 166, 167, 179], "ζ = 1/4*": [33, 35, 40, 40, 60, 64, 64, 66, 69, 78, 79, 91, 114, 114, 115, 169, 172, 173], "ζ = 3/8*": [34, 41, 43, 44, 46, 54, 70, 71, 75, 78, 81, 89, 109, 116, 116, 157, 177, 178], "ζ = 1/2": [30, 31, 44, 48, 48, 51, 67, 74, 74, 78, 86, 87, 108, 116, 116, 152, 179, 179]}, "(0, 0, ζ)": {"ζ = 0": [0, 0, 0, 30, 47, 47, 72, 72, 78, 78, 81, 90, 112, 112, 123, 164, 164, 183], "ζ = 1/8*": [7, 7, 19, 33, 45, 45, 73, 73, 79, 79, 79, 89, 112, 112, 122, 164, 164, 183], "ζ = 1/4*": [14, 14, 38, 41, 41, 41, 74, 74, 75, 80, 80, 85, 112, 112, 122, 165, 165, 182], "ζ = 3/8*": [20, 20, 34, 34, 51, 54, 69, 75, 75, 78, 82, 82, 111, 111, 121, 165, 165, 181], "ζ = 1/2": [26, 26, 29, 29, 60, 60, 66, 69, 76, 76, 83, 83, 111, 111, 121, 165, 165, 180]}}, "density_of_states": {"bin_width_cm-1": 10, "percent_of_modes": [0, 0, 1, 6, 13, 11, 11, 17, 7, 1, 0, 16, 0, 0, 0, 1, 8, 8, 0]}, "mean_frequency_cm-1": 88, "mean_frequency_by_element_cm-1": {"Ba": 65, "Ge": 103, "P": 164}, "debye_temperature_of_the_mean_frequency_K": 169, "widest_gap_cm-1": 29, "branch_groups": [{"branches": 12, "range_cm-1": [0, 97], "kinetic_energy_percent": {"Ba": 94}}, {"branches": 3, "range_cm-1": [108, 123], "kinetic_energy_percent": {"Ge": 79, "Ba": 21}}, {"branches": 3, "range_cm-1": [152, 183], "kinetic_energy_percent": {"P": 95}}], "zero_point_energy_meV_per_atom": 16.3, "vibrational_free_energy_meV_per_atom": {"50 K": 14, "100 K": 5, "200 K": -29, "298 K": -75, "600 K": -260, "1000 K": -566}, "vibrational_entropy_J_per_K_mol_atoms": {"50 K": 11.0, "100 K": 24.0, "200 K": 39.9, "298 K": 49.6, "600 K": 66.9, "1000 K": 79.6}, "isochoric_heat_capacity_J_per_K_mol_atoms": {"50 K": 15.4, "100 K": 21.5, "200 K": 24.0, "298 K": 24.5, "600 K": 24.8, "1000 K": 24.9}, "isochoric_specific_heat_at_298_K_J_per_g_K": 0.225, "mean_on_site_force_constant_N_per_m": {"Ba": 38, "Ge": 48, "P": 50}, "rms_displacement_along_one_axis_at_298_K_Å": {"Ba": 0.137, "Ge": 0.124, "P": 0.121}, "rms_displacement_along_one_axis_at_0_K_Å": {"Ba": 0.046, "Ge": 0.05, "P": 0.06}, "rms_displacement_by_axis_at_298_K_Å": {"Ba": {"c": 0.134, "perpendicular to c": 0.138}, "Ge": {"c": 0.122, "perpendicular to c": 0.125}, "P": {"c": 0.118, "perpendicular to c": 0.122}}}, "structure": {"cell": {"a": 5.556, "c": 7.836}, "sites": [["Ba", "4i", 0, 0.5, 0.2564], ["Ge", "1a", 0, 0, 0], ["P", "1d", 0.5, 0.5, 0.5]], "relaxed_in": "r²SCAN", "starting_structure": "a calculated one from the Alexandria database"}, "ground_state": {"method": "r²SCAN", "program": "dft", "energy_above_hull_meV_per_atom": 7, "magnetic_order": "ferromagnetic", "kind_of_order_is_decided_in_this_method": false}, "notes_on_the_results": {"notes": ["The zone's boundary is listed only where a wave doubles the cell. The softest mode there has 84% of its kinetic energy on Ba and 16% on Ge, and moves the atoms mostly perpendicular to c. Ge moves furthest.", "The forces are those of its calculated ferromagnetic order at 0 K.", "The remaining notes are on the crystal's structure and ground state.", "DFT often gives a metal weak moments that the real one lacks, so this one's may not be real."]}, "run_times": {"this_property": ["r²SCAN single point (6 atoms, 512 k-points, spin-polarised): 42 s on 4 vCPUs (Intel Xeon).", "r²SCAN single point, 19 runs (spin-polarised): from 54 s to 3.9 min (both of those: 12 atoms, 256 k-points) on 16 vCPUs, summing to 40 min.", "phonopy, phonon spectrum and thermal properties from given force constants (6 atoms): 1 s on 4 vCPUs (AMD EPYC).", "phonopy, phonon density of states from given force constants (6 atoms): 1 s on 4 vCPUs (AMD EPYC).", "phonopy, phonon dispersion from given force constants (6 atoms): 1 s on 4 vCPUs (AMD EPYC).", "Together these used 11 vCPU-hours."]}}